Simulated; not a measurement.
{"formula": "YFeO3", "space_group": "Pnma", "property": "the optical frequencies, with the atoms that move in each", "method": {"name": "lattice dynamics at Γ, starting from the crystal as relaxed in LDA", "program": "our DFT code", "run_in": "LDA", "as_run": ["Our DFT code calculated the vibrations at Γ by perturbation theory in LDA, for the relaxed crystal, in its magnetic order."], "in_general": "The harmonic frequencies at the zone centre of the primitive cell are calculated in the ground state's own method and magnetic order, for a metal or an insulator. They leave out the longitudinal shift, anharmonicity and the rest of the zone, so they can't show that a crystal is stable. Against 15 or more crystals' measurements, r²SCAN's and HSE06's highest frequency was typically 2 or 3% off, more if soft. Our DFT code gives the force constants, or VASP the forces on displaced atoms, from which our own scripts take them. The scripts impose the crystal's symmetry and the acoustic sum rule, and find the modes.", "caveats": ["The ground state's runs didn't search the filling of the open d or f shell, so a state of lower energy, perhaps with a gap, may have been missed."]}, "notes": ["Our DFT code calculated the vibrations at Γ by perturbation theory in LDA, for the relaxed crystal, in its magnetic order."], "structure": {"cell": {"a": 5.427, "b": 7.227, "c": 5.002}, "sites": [["Y", "4c", 0.0751, 0.25, 0.4768], ["Fe", "4a", 0, 0, 0], ["O", "4c", 0.4733, 0.25, 0.5971], ["O", "8d", 0.1988, 0.5483, 0.6895]], "relaxed_in": "LDA", "starting_structure": "a measured one from the Crystallography Open Database"}, "values": {"lowest_optical_vibration_at_Γ_in_cm⁻¹": 124, "highest_vibration_at_Γ_without_the_longitudinal_shift_in_cm⁻¹": 632}, "notes_on_the_results": {"notes": ["Optical vibrations at Γ in cm⁻¹, each with the element that has the largest share of its kinetic energy: 124 (73% Y), 141 (94% Y), 149 (90% Y), 149 (68% Y), 167 (65% Y), 192 (82% Y), 194 (52% Fe), 195 (98% Y), 195 (93% Y), 207 (70% Fe), 210 (50% Y), 223 (50% Y), 226 (95% Y), 241 (45% Fe), 243 (80% Fe), 282 (79% Fe), 298 (91% O), 299 (88% O), 299 (67% O), 305 (97% Fe), 308 (88% Fe), 317 (51% Fe), 323 (97% O), 336 (100% O), 338 (92% O), 339 (74% Fe), 348 (99% O), 362 (71% O), 369 (73% Fe), 381 (87% O), 391 (96% O), 408 (83% O), 415 (95% O), 424 (70% O), 438 (94% O), 476 (82% O), 494 (92% O), 496 (76% O), 500 (98% O), 500 (99% O), 507 (90% O), 515 (97% O), 524 (100% O), 531 (98% O), 546 (100% O), 546 (100% O), 549 (80% O), 550 (100% O), 556 (87% O), 560 (90% O), 578 (84% O), 581 (100% O), 582 (94% O), 622 (100% O), 622 (80% O), 623 (84% O), 632 (100% O).", "Each element's frequency in cm⁻¹, if one of its atoms moved in every primitive cell, all in step, with the other atoms held, as a root mean square over sites and directions: Y 205, Fe 325 and O 470. The root mean square of all the frequencies at Γ, with the three acoustic ones as zero, is 403 cm⁻¹."]}, "run_times": {"this_calculation": ["Our DFT code, LDA DFPT Γ-point phonons with their ground state (20 atoms, 480 k-points, spin-polarised): 62 min on 16 vCPUs (AMD EPYC)."]}}